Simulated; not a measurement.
{"formula": "NbOI2", "space_group": "C2", "property": "Seebeck coefficient against doping and temperature", "of": {"carriers": "electrons"}, "method": {"name": "Boltzmann equation at a constant relaxation time, on HSE06's bands with spin–orbit coupling, as our own script fitted them to its levels and r²SCAN's", "program": "The DFT code and BoltzTraP2 26.3.1", "known_error": "In our only tests with gaps over 1 eV in r²SCAN, on three oxides and TiCoSb, whose gaps reach 2.2 eV, it fell short of all 14 measured coefficients, typically by a third."}, "notes": ["BoltzTraP2 interpolated the bands from 264 k-points that symmetry leaves distinct, and misses further points near the edges by about 1 meV.", "Each mass is that of one parabolic band with as many electrons and the same conductivity or Seebeck coefficient.", "While one sign of carrier conducts, the coefficient depends on how the relaxation time changes with energy, and not on its length. The second set of values has scattering in proportion to the density of states, which in doped crystals missed measurements by more, nearly always falling short, and sometimes had the wrong sign.", "The highest power factor is sought among the dopings of 10¹⁷ to 10²¹ per cm³ that give the coefficient the carriers' own sign, and leave the Fermi level within 0.5 eV of the gap.", "Doping only moves the Fermi level in the static crystal's bands, which is crude at 10²¹ per cm³. Phonon drag and polarons are left out, and whether the crystal can be so doped or so heated isn't calculated."], "caution": "Some of these results are doubtful; see the notes after them.", "structure": {"cell": {"a": 15.341, "b": 3.898, "c": 7.527, "beta": 105.36}, "sites": [["Nb", "4c", 0.0005, 0, 0.2924], ["O", "4c", 0.0008, 0.4703, 0.2877], ["I", "4c", 0.1275, 0.9622, 0.0677], ["I", "4c", 0.1546, 0.9665, 0.5856]], "relaxed_in": "r²SCAN+rVV10", "starting_structure": "a calculated one from the Materials Project"}, "values": {"net_doping_per_cm3": [1e+18, 1e+19, 1e+20, 1e+21], "seebeck_coefficient_microvolt_per_K": {"300 K": [-574, -378, -200, -39], "600 K": [-662, -464, -268, -85], "900 K": [-703, -505, -307, -119]}, "seebeck_coefficient_with_scattering_by_density_of_states_microvolt_per_K": {"300 K": [-489, -295, -136, -37], "600 K": [-612, -415, -229, -71], "900 K": [-668, -470, -277, -100]}, "seebeck_coefficient_by_axis_microvolt_per_K": {"best conducting": {"300 K": [-581, -386, -207, -52], "600 K": [-674, -476, -281, -96], "900 K": [-716, -518, -320, -129]}, "second": {"300 K": [-569, -373, -194, -2], "600 K": [-642, -444, -246, -51], "900 K": [-673, -475, -276, -83]}, "third": {"300 K": [-499, -301, -109, 44], "600 K": [-561, -363, -164, 19], "900 K": [-596, -400, -201, -18]}}, "conductivity_over_relaxation_time_1e18_per_ohm_m_s": {"300 K": [0.03, 0.3, 3.1, 29], "600 K": [0.03, 0.3, 3.0, 28], "900 K": [0.029, 0.29, 2.9, 27]}, "conductivity_over_relaxation_time_by_axis_1e18_per_ohm_m_s": {"best conducting": {"300 K": [0.056, 0.57, 5.8, 65], "600 K": [0.061, 0.61, 6.2, 64], "900 K": [0.062, 0.62, 6.2, 63]}, "second": {"300 K": [0.032, 0.31, 3.1, 22], "600 K": [0.029, 0.28, 2.8, 19], "900 K": [0.024, 0.24, 2.4, 18]}, "third": {"300 K": [0.0032, 0.031, 0.24, 0.28], "600 K": [0.0015, 0.015, 0.13, 0.29], "900 K": [0.00092, 0.009, 0.08, 0.27]}}, "undoped_seebeck_coefficient_microvolt_per_K": {"900 K": -497}, "undoped_seebeck_coefficient_with_scattering_by_density_of_states_microvolt_per_K": {"900 K": -745}, "undoped_seebeck_coefficient_by_axis_microvolt_per_K": {"best conducting": {"900 K": -958}, "second": {"900 K": -9}, "third": {"900 K": 784}}, "undoped_conductivity_over_relaxation_time_1e18_per_ohm_m_s": {"900 K": 0.00058}, "undoped_conductivity_over_relaxation_time_by_axis_1e18_per_ohm_m_s": {"best conducting": {"900 K": 0.00097}, "second": {"900 K": 0.00069}, "third": {"900 K": 8.5e-05}}, "undoped_carriers_of_each_sign_per_cm3": {"900 K": 1.5e+16}, "fermi_level_above_the_conduction_band_bottom_eV": {"300 K": [-0.1, -0.04, 0.03, 0.19], "600 K": [-0.26, -0.14, -0.01, 0.19], "900 K": [-0.44, -0.26, -0.08, 0.17]}, "conductivity_mass_in_electron_masses": {"300 K": [0.93, 0.93, 0.92, 0.97], "600 K": [0.93, 0.93, 0.93, 1.0], "900 K": [0.97, 0.97, 0.97, 1.0]}, "seebeck_mass_in_electron_masses": {"300 K": [1.9, 1.9, 2.1, 1.3], "600 K": [1.9, 1.9, 1.8, 1.5], "900 K": [1.7, 1.7, 1.7, 1.5]}, "highest_power_factor_over_relaxation_time_1e10_W_per_m_K2_s": {"300 K": 14, "600 K": 28, "900 K": 42}, "doping_at_that_power_factor_per_cm3": {"300 K": 2e+20, "600 K": 3e+20, "900 K": 5e+20}, "seebeck_coefficient_at_that_power_factor_microvolt_per_K": {"300 K": -139, "600 K": -166, "900 K": -169}, "gap_of_these_bands_eV": 1.61}, "ground_state": {"method": "r²SCAN+rVV10", "program": "dft", "energy_above_hull_meV_per_atom": 0, "magnetic_order": "none"}, "notes_on_the_results": {"notes": ["The bands are r²SCAN's, corrected by a fit to HSE06's own levels at 42 k-points. Near the edges the fit misses a point that is left out of it by about 6 meV, on average.", "The bands have a gap of 1.61 eV, against a gap of 1.02 eV in r²SCAN with spin–orbit coupling.", "Within 0.3 eV of their bottom, the conduction bands have minima at the zone-boundary point k = (1, 0, −0.5) (one valley), at Γ (one valley, 0.07 eV higher) and at a point near k = (0.73, 0, −0.22) (2 valleys, 0.25 eV higher). Here k is in the reciprocal axes of the conventional cell. Valleys with a barrier of under 15 meV between them count as one.", "The undoped values hang on the gap, and the coefficient above all on the assumption that electrons and holes have the same relaxation time. At 900 K they hold only for a perfect crystal, since a real one's defects can outnumber so few carriers. At 900 K the coefficient can be tens of μV/K off, since the sums count no state over 18 kT from the Fermi level. At 300 and 600 K the gap is too wide for the sums to give them.", "The values without an axis are for grains of all orientations side by side. In so low a symmetry the axes are the conductivity's principal ones, which are found anew at each doping and temperature. It can conduct under 5% as well along the third as it does at best, so the coefficient there is of little use.", "The remaining notes are on the crystal's structure and ground state.", "At its size, the gap in r²SCAN+rVV10 is typically 20 to 40% too narrow, by our tests, and can be under half the real one."]}, "run_times": {"this_property": ["r²SCAN single point, 2 runs (8 atoms): 10 s (48 k-points) and 25 s (200 k-points) on 4 vCPUs (AMD EPYC).", "r²SCAN single point with band energies, 3 runs (8 atoms, 48 k-points): from 15 s (bands at 10 k-points) to 37 s (bands at 109 k-points) on 4 vCPUs (AMD EPYC), summing to 76 s.", "r²SCAN+SOC single point with band energies, 6 runs (8 atoms, 48 k-points): from 11 s (bands at 4 k-points) to 42 s (bands at 107 k-points) on 16 vCPUs, summing to 3.0 min.", "Gaussian-process model of a hybrid's correction to the bands, 3 runs: 1 to 2 s each on 4 vCPUs (AMD EPYC), summing to 5 s.", "HSE06+SOC single point with band energies, 2 runs (8 atoms, 30 k-points, light settings): 2.4 min (bands at 12 k-points) and 3.2 min (bands at 18 k-points) on 16 vCPUs (AMD EPYC).", "BoltzTraP2, band interpolation and Boltzmann transport (8 atoms, 20 bands, 264 irreducible k-points): 7 s on 4 vCPUs (AMD EPYC).", "BoltzTraP2, band interpolation and search for valleys (8 atoms, 20 bands, 264 irreducible k-points): 4 s on 4 vCPUs (AMD EPYC).", "Together these used 2.4 vCPU-hours."]}}